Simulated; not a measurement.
{"title": "Ligand's swap with surface hydrogen, on Ge(100)-(2×1), with one H on each dimer atom: BCl₃ swaps Cl for the hydrogen of Ge–H", "sort": "ligand's swap with surface hydrogen", "process": "Steps of this sort occur in area-selective deposition. These molecules and this surface are one of many combinations that were calculated for comparison, and need not be a working process.", "equation": "Ge–H* + BCl₃ → Ge–Cl* + BHCl₂", "notation": "A star marks what is bound to the surface.", "surface": "Ge(100)-(2×1), with one H on each dimer atom", "molecules": ["BCl₃, boron trichloride"], "series": [{"series": "on several surfaces: BCl₃ swaps Cl for the hydrogen of X–H", "what_changes": "the surface", "here": "Ge(100)-(2×1), with one H on each dimer atom"}, {"series": "on Ge(100)-(2×1), with one H on each dimer atom: MCl₃ swaps Cl for the hydrogen of Ge–H", "what_changes": "the central atom M", "here": "B"}], "method": {"slab": "The slab was cut from the bulk crystal, with 7 atomic layers and an H-capped back. The lowest 2 layers and their H are held. The cell has r²SCAN+rVV10's own lattice constants. For this record DFT relaxed all but the 32 held atoms of the slab's 80 (Ge₅₆H₂₄), in a periodic cell of 11.31 by 11.31 Å at 90° (1.28 nm²) that is 27.5 Å high.", "dft": "Plane-wave PAW DFT in our DFT code, with a cutoff of 510 eV (around which the plane waves fade out), a 2×2 mesh of k-points shifted from Γ by 0.5 and 0.5 of a step, Gaussian smearing of 0.01 eV and a dipole correction. Each gas is one molecule in a box, at the same cutoff. Structures were converged on r²SCAN+rVV10's own forces, to 0.03 eV/Å unless a doubt says otherwise, by our optimiser, in which a learned potential only chooses the next point. Each energy is then a single point with a search for lower electronic states, magnetic ones included. The values in HSE06-D3(BJ), rev-vdW-DF2, RPBE and ωB97M-V are such single points on r²SCAN+rVV10's structures, and not those methods' own minima or saddles. RPBE has no dispersion term, so can put a state that dispersion binds, as it does a large adsorbed molecule, far too high.", "search": "Paths were searched with the potential PET-MAD (PET-MAD-S 1.6, learned from r²SCAN without spin), with D3(BJ) added. From 2 choices of reacting atoms it relaxed 220 poses with the bonds half made, tried to climb from 32 of them to saddles, and drove the bonds from 20 other starts, and found 52 paths, repeats included. A second learned potential made 140 further searches for saddles and relaxed 200 poses of the adsorbed gas. 7 of the lowest paths were then tried in DFT. The record gives one that runs downhill from the gas if there is one, and otherwise the lowest, preferring those without side reactions. Each saddle has a negative curvature in DFT, and was followed down on both sides. A lower path, or another reaction altogether, may exist. Any barrier between the gas and the path's start wasn't searched for in DFT.", "clusters": "A value “on a cluster” is the slab's in ωB97M-V, plus the named method's less ωB97M-V's on H10BCl3Ge4, which is cut from each structure around the reacting atoms, with H on its 8 cut bonds. A gas is its own cluster. Those runs are our DFT code's, all-electron and scalar-relativistic, with the functionals in x2c-TZVPPall with added diffuse functions, and with no counterpoise correction. CCSD(T) is on restricted Hartree–Fock orbitals, with a frozen core and frozen natural orbitals, in x2c-TZVPPall, and MP2 adds the step to x2c-QZVPPall with diffuse functions, without extrapolating. Whatever the cluster leaves out, such as most of a molecule's binding by dispersion, stays the hybrid's. As a test of the cut, the change from r²SCAN+rVV10 to ωB97M-V in the barrier differs by 0.04 eV between cluster and slab, or 8% of that value.", "zero_point_terms": "They are harmonic, from the vibrations of 10 atoms at and around the reacting bonds, with all the others held. Each is for r²SCAN+rVV10's own states, and needn't suit a method whose value is between others.", "warnings": "The optimiser's points go through the program's interface for dynamics, which can warn of a trajectory's energy whenever the search jumps to an unrelated structure. A real change of electronic state at a given structure shows against its single point, and is then listed as a doubt."}, "known_errors": ["This sort of step hasn't been checked against measurements. Where 17 of our saddles' energies from the gas were set against experiments, mostly for small molecules on silicon and metals, r²SCAN+rVV10 was off by 0.38 eV on average (70% of their mean size), and too low in 16. On the same structures the error was 0.30 eV (55%) in rev-vdW-DF2, 0.28 eV (51%) in RPBE.", "In 97 random steps of this kind, searched with one potential, a second search with twice the tries found a path more than 0.1 eV lower, or one with no barrier, in 16, where barriers averaged 0.9 eV. Three slower ones hadn't ended, and neither search can find a mechanism that wasn't among its routes.", "On our structures, mostly of non-metals, VASP's single points repeated 133 of r²SCAN+rVV10's barriers to 0.008 eV on average (1% of their mean size), and 159 reaction energies to 0.012 eV (1%). A finer k-mesh moved such values by under 0.01 eV on average (under 1%), and by 0.17 eV at most.", "Energies are electronic ones, extrapolated to no smearing, with no zero-point, thermal or entropy terms and no spin–orbit coupling. They hold for this slab and coverage, and the slab's size wasn't varied for this case."], "reacting_bonds": {"site_and_mechanism": "at a GeH bonded to three Ge", "bonds_to_form": ["Ge50–Cl82", "B81–H74"], "bonds_to_break": ["Ge50–H74"], "bonds_free_to_break_or_stay": ["B81–Cl82"]}, "outcome": "One saddle was found on the path.", "values": [{"quantity": "barrier", "definition": "The energy of the saddle less that of the path's start.", "eV": {"r²SCAN+rVV10": 0.47, "CCSD(T) on a cluster": 0.54, "HSE06-D3(BJ)": 0.44, "rev-vdW-DF2": 0.38, "RPBE": 0.41, "ωB97M-V": 0.48}, "agreement": "The slab's 4 methods with dispersion span 0.10 eV, or 21% of r²SCAN+rVV10's value.", "zero_point_term_to_add_eV": {"r²SCAN+rVV10": 0.03}}, {"quantity": "saddle's energy from the gas", "definition": "The energy of the saddle less that of the reactants apart. It's negative where the saddle lies below the gas's level.", "eV": {"r²SCAN+rVV10": 0.17, "CCSD(T) on a cluster": 0.3, "HSE06-D3(BJ)": 0.01, "rev-vdW-DF2": 0.09, "RPBE": 0.91, "ωB97M-V": 0.23}, "agreement": "The slab's 4 methods with dispersion agree on the sign, and span 0.22 eV, or 129% of r²SCAN+rVV10's value. RPBE, without dispersion, has the same sign as r²SCAN+rVV10.", "zero_point_term_to_add_eV": {"r²SCAN+rVV10": 0.04}}, {"quantity": "reverse barrier", "definition": "The energy of the saddle less that of the path's end.", "eV": {"r²SCAN+rVV10": 0.53, "CCSD(T) on a cluster": 0.69, "HSE06-D3(BJ)": 0.52, "rev-vdW-DF2": 0.44, "RPBE": 0.38, "ωB97M-V": 0.68}, "agreement": "The slab's 4 methods with dispersion span 0.24 eV, or 45% of r²SCAN+rVV10's value.", "zero_point_term_to_add_eV": {"r²SCAN+rVV10": -0.02}}, {"quantity": "largest rise", "definition": "Each method's own largest rise from one state to a later one, between the reactants and the products, among the states that it calculated. In r²SCAN+rVV10 it's from the path's start to the saddle.", "eV": {"r²SCAN+rVV10": 0.47, "CCSD(T) on a cluster": 0.54, "HSE06-D3(BJ)": 0.44, "rev-vdW-DF2": 0.38, "RPBE": 0.91, "ωB97M-V": 0.48}, "agreement": "The slab's 4 methods with dispersion span 0.10 eV, or 21% of r²SCAN+rVV10's value.", "zero_point_term_to_add_eV": {"r²SCAN+rVV10": 0.03}}, {"quantity": "adsorption energy", "definition": "The energy of the path's start less that of the reactants apart. It's negative where the gas binds, before it reacts. Only places near the reacting sites were searched.", "eV": {"r²SCAN+rVV10": -0.29, "CCSD(T) on a cluster": -0.23, "HSE06-D3(BJ)": -0.42, "rev-vdW-DF2": -0.29, "RPBE": 0.5, "ωB97M-V": -0.24}, "agreement": "The slab's 4 methods with dispersion agree on the sign, and span 0.18 eV, or 62% of r²SCAN+rVV10's value. RPBE, without dispersion, has the opposite sign to r²SCAN+rVV10.", "zero_point_term_to_add_eV": {"r²SCAN+rVV10": 0.01}}, {"quantity": "reaction energy", "definition": "The energy of the products apart less that of the reactants apart. It's negative where the step releases energy. The surface after was relaxed from this path's end, and may not be in its lowest form.", "eV": {"r²SCAN+rVV10": -0.07, "CCSD(T) on a cluster": -0.07, "HSE06-D3(BJ)": -0.13, "rev-vdW-DF2": -0.11, "RPBE": -0.06, "ωB97M-V": -0.09}, "agreement": "The slab's 4 methods with dispersion agree on the sign, and span 0.06 eV. RPBE, without dispersion, has the same sign as r²SCAN+rVV10.", "zero_point_term_to_add_eV": {"r²SCAN+rVV10": 0.03}}, {"quantity": "reaction energy before anything leaves", "definition": "The energy of the path's end less that of the reactants apart.", "eV": {"r²SCAN+rVV10": -0.36, "CCSD(T) on a cluster": -0.39, "HSE06-D3(BJ)": -0.51, "rev-vdW-DF2": -0.35, "RPBE": 0.53, "ωB97M-V": -0.45}, "agreement": "The slab's 4 methods with dispersion agree on the sign, and span 0.16 eV, or 44% of r²SCAN+rVV10's value. RPBE, without dispersion, has the opposite sign to r²SCAN+rVV10.", "zero_point_term_to_add_eV": {"r²SCAN+rVV10": 0.07}}, {"quantity": "desorption energy of what leaves", "definition": "The energy of the products apart less that of the path's end. It includes the surface's relaxation afterwards, and no barrier to it was searched for.", "eV": {"r²SCAN+rVV10": 0.29, "CCSD(T) on a cluster": 0.32, "HSE06-D3(BJ)": 0.38, "rev-vdW-DF2": 0.24, "RPBE": -0.59, "ωB97M-V": 0.36}, "agreement": "The slab's 4 methods with dispersion agree on the sign, and span 0.14 eV, or 48% of r²SCAN+rVV10's value. RPBE, without dispersion, has the opposite sign to r²SCAN+rVV10.", "zero_point_term_to_add_eV": {"r²SCAN+rVV10": -0.04}}], "rate_constants": {"about": "log₁₀ of rates in s⁻¹ over one saddle at one site, by harmonic transition-state theory. Each takes its method's energies, and r²SCAN+rVV10's quantum vibrations of the atoms that the zero-point terms cover, with those under 50 cm⁻¹ raised to that. The spread is that of the methods with dispersion. It isn't the whole error, since tunnelling, other paths, anharmonic motion and the other atoms' entropy are left out. None is given where a barrier is too low for the theory, or from a molecule that the method binds by under 3kT. They haven't been checked against measurements, and aren't rates of growth or etching.", "tables": [{"of": "From the gas over the saddle. It's for a free site and an ideal gas at 1 Torr, and holds while adsorbed molecules mostly desorb again. None is given where they would mostly fill the site.", "rates": [{"celsius": 100, "log10_per_second": {"r²SCAN+rVV10": -2.1, "CCSD(T) on a cluster": -3.9, "HSE06-D3(BJ)": 0.0, "rev-vdW-DF2": -1.0, "RPBE": -12.0, "ωB97M-V": -2.9}, "spread_in_decades": 3.9}, {"celsius": 200, "log10_per_second": {"r²SCAN+rVV10": -1.3, "CCSD(T) on a cluster": -2.7, "HSE06-D3(BJ)": 0.4, "rev-vdW-DF2": -0.5, "RPBE": -9.2, "ωB97M-V": -2.0}, "spread_in_decades": 3.1}, {"celsius": 300, "log10_per_second": {"r²SCAN+rVV10": -0.8, "CCSD(T) on a cluster": -2.0, "HSE06-D3(BJ)": 0.6, "rev-vdW-DF2": -0.1, "RPBE": -7.3, "ωB97M-V": -1.3}, "spread_in_decades": 2.6}, {"celsius": 400, "log10_per_second": {"r²SCAN+rVV10": -0.4, "CCSD(T) on a cluster": -1.4, "HSE06-D3(BJ)": 0.8, "rev-vdW-DF2": 0.2, "RPBE": -5.9, "ωB97M-V": -0.9}, "spread_in_decades": 2.2}]}, {"of": "From the path's start over the saddle. The molecule can desorb instead, so this doesn't rank gases by how readily they react.", "rates": [{"celsius": 100, "log10_per_second": {"r²SCAN+rVV10": 5.9, "CCSD(T) on a cluster": 4.9, "HSE06-D3(BJ)": 6.3, "rev-vdW-DF2": 7.1, "RPBE": null, "ωB97M-V": 5.8}, "spread_in_decades": 2.2}, {"celsius": 200, "log10_per_second": {"r²SCAN+rVV10": 7.3, "CCSD(T) on a cluster": 6.6, "HSE06-D3(BJ)": 7.7, "rev-vdW-DF2": 8.3, "RPBE": null, "ωB97M-V": 7.2}, "spread_in_decades": 1.7}, {"celsius": 300, "log10_per_second": {"r²SCAN+rVV10": 8.3, "CCSD(T) on a cluster": 7.7, "HSE06-D3(BJ)": 8.6, "rev-vdW-DF2": 9.1, "RPBE": null, "ωB97M-V": 8.2}, "spread_in_decades": 1.4}, {"celsius": 400, "log10_per_second": {"r²SCAN+rVV10": 8.9, "CCSD(T) on a cluster": 8.4, "HSE06-D3(BJ)": 9.2, "rev-vdW-DF2": 9.6, "RPBE": null, "ωB97M-V": 8.9}, "spread_in_decades": 1.2}]}, {"of": "Backwards from the path's end over the saddle. The molecule can desorb instead, so this doesn't rank gases by how readily they react.", "rates": [{"celsius": 100, "log10_per_second": {"r²SCAN+rVV10": 5.6, "CCSD(T) on a cluster": 3.4, "HSE06-D3(BJ)": 5.7, "rev-vdW-DF2": 6.8, "RPBE": null, "ωB97M-V": 3.6}, "spread_in_decades": 3.4}, {"celsius": 200, "log10_per_second": {"r²SCAN+rVV10": 7.0, "CCSD(T) on a cluster": 5.3, "HSE06-D3(BJ)": 7.1, "rev-vdW-DF2": 8.0, "RPBE": null, "ωB97M-V": 5.5}, "spread_in_decades": 2.7}, {"celsius": 300, "log10_per_second": {"r²SCAN+rVV10": 8.0, "CCSD(T) on a cluster": 6.6, "HSE06-D3(BJ)": 8.1, "rev-vdW-DF2": 8.8, "RPBE": null, "ωB97M-V": 6.7}, "spread_in_decades": 2.2}, {"celsius": 400, "log10_per_second": {"r²SCAN+rVV10": 8.7, "CCSD(T) on a cluster": 7.5, "HSE06-D3(BJ)": 8.7, "rev-vdW-DF2": 9.3, "RPBE": null, "ωB97M-V": 7.6}, "spread_in_decades": 1.8}]}]}, "notes": ["A separate search over sites and conformers found no product of this equation alone that lies more than 0.05 eV below this path's."], "states": {"about": "All of these are r²SCAN+rVV10's, unless a key names another method. An atom's number is its place in the cell, and a bonded neighbour is any atom within about 1.3 times the sum of the covalent radii, which at a saddle can be a mere contact. Energies count from the surface before the step, with any arriving gas far away. An imaginary wavenumber is from DFT's curvature along a direction that the optimiser's model gave, so its size is a lower limit. Stiff vibrations are the harmonic ones above 1300 cm⁻¹, of the atoms around the reacting bonds alone. Bader's charges are left out where their basins were doubtful, and on a slab with covalent bonds between like atoms, where their signs can mislead. Löwdin's are on another scale, and are too positive by the electrons that their orbitals miss, as their mean shows. A slab's gap and edges are those of the whole thin slab at its k-points, surface states and underside included, so they aren't the material's own. Those points omit Γ, so they can overstate even the slab's gap, and serve only to compare states. Where a molecule has no bound empty level, its LUMO is a state of its box. The dipole is the whole cell's, and is positive where its positive end is on top.", "in_order": [{"state": "the surface before the step", "is": "a minimum", "lengths_Å": {"Ge50–H74": 1.54}, "stiff_vibrations_per_cm": [2048, 2056], "bonded_neighbours_Å": {"Ge50": "H74 1.54, Ge42 2.45, Ge47 2.45, Ge53 2.50", "H74": "Ge50 1.54"}, "loewdin_charges_e": {"Ge50": 0.1, "H74": -0.02, "mean of all atoms": 0.03}, "gap_eV": {"r²SCAN+rVV10": 1.39, "HSE06-D3(BJ)": 1.79}, "band_edges_from_the_vacuum_eV": {"r²SCAN+rVV10": {"highest_filled": -4.93, "lowest_empty": -3.54}, "HSE06-D3(BJ)": {"highest_filled": -5.11, "lowest_empty": -3.32}}, "dipole_e_Å": -0.01}, {"state": "the arriving gas", "is": "a molecule of BCl₃", "lengths_Å": {"B81–Cl82": 1.74}, "bonded_neighbours_Å": {"B81": "Cl82 1.74, Cl83 1.74, Cl84 1.74", "Cl82": "B81 1.74"}, "loewdin_charges_e": {"B81": 0.2, "Cl82": 0.01, "mean of all atoms": 0.06}, "homo_lumo_gap_eV": {"r²SCAN+rVV10": 5.6, "HSE06-D3(BJ)": 6.52}}, {"state": "the path's start", "is": "a minimum", "energy_eV": -0.29, "lengths_Å": {"Ge50–Cl82": 4.05, "B81–H74": 1.44, "Ge50–H74": 1.64, "B81–Cl82": 1.79}, "stiff_vibrations_per_cm": [1739, 2068], "bonded_neighbours_Å": {"Ge50": "H74 1.64, Ge47 2.43, Ge42 2.43, Ge53 2.50", "H74": "B81 1.44, Ge50 1.64", "B81": "H74 1.44, Cl82 1.79, Cl84 1.81, Cl83 1.81", "Cl82": "B81 1.79"}, "loewdin_charges_e": {"Ge50": 0.23, "H74": -0.01, "B81": 0.1, "Cl82": -0.06, "mean of all atoms": 0.03}, "gap_eV": {"r²SCAN+rVV10": 1.4, "HSE06-D3(BJ)": 1.79}, "dipole_e_Å": -0.44}, {"state": "the saddle", "is": "a saddle", "energy_eV": 0.17, "lengths_Å": {"Ge50–Cl82": 2.8, "B81–H74": 1.26, "Ge50–H74": 1.87, "B81–Cl82": 1.89}, "angles_deg": {"H74–Ge50–Cl82": 61, "B81–Cl82–Ge50": 69, "Ge50–H74–B81": 124, "Cl82–B81–H74": 105}, "imaginary_wavenumber_per_cm": 141, "stiff_vibrations_per_cm": [2080, 2091], "bonded_neighbours_Å": {"Ge50": "H74 1.87, Ge42 2.44, Ge47 2.44, Ge53 2.54", "H74": "B81 1.26, Ge50 1.87", "B81": "H74 1.26, Cl83 1.81, Cl84 1.82, Cl82 1.89", "Cl82": "B81 1.89"}, "loewdin_charges_e": {"Ge50": 0.32, "H74": 0.01, "B81": 0.03, "Cl82": -0.11, "mean of all atoms": 0.03}, "gap_eV": {"r²SCAN+rVV10": 1.3, "HSE06-D3(BJ)": 1.69}, "dipole_e_Å": -0.55}, {"state": "the path's end", "is": "a minimum", "energy_eV": -0.36, "lengths_Å": {"Ge50–Cl82": 2.29, "B81–H74": 1.2, "Ge50–H74": 3.02, "B81–Cl82": 2.11}, "stiff_vibrations_per_cm": [2068, 2554], "bonded_neighbours_Å": {"Ge50": "Cl82 2.29, Ge47 2.45, Ge42 2.45, Ge53 2.49", "H74": "B81 1.20", "B81": "H74 1.20, Cl83 1.79, Cl84 1.82, Cl82 2.11", "Cl82": "B81 2.11, Ge50 2.29"}, "loewdin_charges_e": {"Ge50": 0.27, "H74": 0.01, "B81": 0.0, "Cl82": -0.02, "mean of all atoms": 0.03}, "gap_eV": {"r²SCAN+rVV10": 1.4, "HSE06-D3(BJ)": 1.8}, "dipole_e_Å": -0.46}, {"state": "the surface after the step", "is": "a minimum", "lengths_Å": {"Ge50–Cl82": 2.19}, "stiff_vibrations_per_cm": [2065], "bonded_neighbours_Å": {"Ge50": "Cl82 2.19, Ge47 2.45, Ge42 2.45, Ge53 2.51", "Cl82": "Ge50 2.19"}, "loewdin_charges_e": {"Ge50": 0.31, "Cl82": -0.27, "mean of all atoms": 0.03}, "gap_eV": {"r²SCAN+rVV10": 1.4, "HSE06-D3(BJ)": 1.79}, "band_edges_from_the_vacuum_eV": {"r²SCAN+rVV10": {"highest_filled": -5.23, "lowest_empty": -3.83}, "HSE06-D3(BJ)": {"highest_filled": -5.42, "lowest_empty": -3.62}}, "dipole_e_Å": -0.23}, {"state": "the leaving gas", "is": "a molecule of BHCl₂", "lengths_Å": {"B81–H74": 1.18}, "stiff_vibrations_per_cm": [2691], "bonded_neighbours_Å": {"H74": "B81 1.18", "B81": "H74 1.18, Cl83 1.74, Cl84 1.74"}, "loewdin_charges_e": {"H74": 0.07, "B81": 0.14, "mean of all atoms": 0.06}, "homo_lumo_gap_eV": {"r²SCAN+rVV10": 5.75, "HSE06-D3(BJ)": 6.67}}]}, "structures": {"about": "Positions in Å of the reacting groups and the atoms that hold them, with the vacuum along +z. The slab is periodic in its plane, so two bonded atoms may be printed a cell apart. The minima and saddles are r²SCAN+rVV10's.", "the path's start": "Ge42 7.11 6.96 13.99; Ge47 10.01 9.86 13.99; Ge50 9.06 7.91 15.10; Ge53 10.82 6.15 15.25; H74 8.64 8.34 16.63; B81 7.87 9.12 17.55; Cl82 8.54 8.48 19.07; Cl83 8.32 10.82 17.13; Cl84 6.17 8.65 17.16", "the saddle": "Ge42 7.09 6.95 13.97; Ge47 10.02 9.87 13.96; Ge50 9.02 7.94 15.07; Ge53 10.82 6.16 15.26; H74 7.89 9.13 15.96; B81 7.67 9.11 17.20; Cl82 8.81 7.75 17.86; Cl83 8.14 10.76 17.80; Cl84 5.92 8.65 17.37", "the path's end": "Ge42 7.11 6.96 14.03; Ge47 10.00 9.85 13.99; Ge50 9.11 7.87 15.11; Ge53 10.86 6.11 15.22; H74 7.53 10.22 16.17; B81 7.21 9.66 17.18; Cl82 8.83 8.31 17.35; Cl83 7.29 10.63 18.68; Cl84 5.75 8.59 17.00"}, "run_times": ["search for the step's paths with the learned potential PET-MAD and D3(BJ) (84 atoms): 1,552 s on 16 vCPUs (AMD EPYC).", "first guesses at the step's saddles with the learned potential PET-MAD and D3(BJ) (84 atoms): 297 s on 16 vCPUs (AMD EPYC).", "searches for saddles and their ends with a learned potential, and not DFT, 3 runs (84 atoms): 10 to 73 s each on one shared H100.", "turning groups about their bonds, with no energies: 3 s on 4 vCPUs (AMD EPYC).", "relaxations with a learned potential, and not DFT, 2 runs (80 to 84 atoms): 14 to 16 s each on one shared H100.", "checks of the proposed structures with the learned potential PET-MAD and D3(BJ), 2 runs (84 atoms): 40 to 139 s each on 8 vCPUs (AMD EPYC, Intel Xeon).", "r²SCAN+rVV10 relaxation in our DFT code, with the learned potential PET-MAD choosing the steps, 8 runs (80 to 84 atoms): 43 to 224 s each on 16 vCPUs (AMD EPYC, Intel Xeon).", "r²SCAN+rVV10 single point in our DFT code, with a search for lower electronic states, 11 runs (80 to 84 atoms): 102 to 383 s each on 16 vCPUs (AMD EPYC, AMD EPYC 9755, Intel Xeon).", "r²SCAN+rVV10 relaxation of a molecule in our DFT code, with the learned potential PET-MAD choosing the steps, 2 runs (4 atoms): 14 to 18 s each on 8 vCPUs (AMD EPYC).", "r²SCAN+rVV10 single point of a molecule in our DFT code, with a search for lower electronic states, 2 runs (4 atoms): 14 to 22 s each on 8 vCPUs (AMD EPYC).", "r²SCAN+rVV10 search for saddles and their ends in our DFT code, with the learned potential PET-MAD choosing the steps (84 atoms): 3,585 s on 16 vCPUs (Intel Xeon).", "search for the lowest product with the learned potential PET-MAD and D3(BJ) (84 atoms): 108 s on 16 vCPUs (AMD EPYC).", "rev-vdW-DF2 single point of a molecule in our DFT code, with a search for lower electronic states, 2 runs (4 atoms): 19 to 27 s each on 8 vCPUs (AMD EPYC, Intel Xeon).", "RPBE single point of a molecule in our DFT code, with a search for lower electronic states, 2 runs (4 atoms): 11 to 12 s each on 8 vCPUs (AMD EPYC, Intel Xeon).", "HSE06-D3(BJ) single point of a molecule in our DFT code, with a search for lower electronic states, 2 runs (4 atoms): 17 to 25 s each on 8 vCPUs (AMD EPYC, Intel Xeon).", "ωB97M-V single point of a molecule in our DFT code, with a search for lower electronic states, 2 runs (4 atoms): 44 to 62 s each on 8 vCPUs (AMD EPYC, Intel Xeon).", "rev-vdW-DF2 single point in our DFT code, with a search for lower electronic states (80 atoms): 61 s on 16 vCPUs (AMD EPYC).", "RPBE single point in our DFT code, with a search for lower electronic states (80 atoms): 61 s on 16 vCPUs (AMD EPYC).", "HSE06-D3(BJ) single point in our DFT code, with a search for lower electronic states (80 atoms): 19 s on one H200.", "ωB97M-V single point in our DFT code, with a search for lower electronic states (80 atoms): 48 s on one H200.", "rev-vdW-DF2 single points on 4 structures in our DFT code, with a search for lower electronic states (84 atoms): 442 s on 16 vCPUs (AMD EPYC).", "RPBE single points on 4 structures in our DFT code, with a search for lower electronic states (84 atoms): 516 s on 16 vCPUs (Intel Xeon).", "HSE06-D3(BJ) single points on 4 structures in our DFT code, with a search for lower electronic states (84 atoms): 84 s on one H100.", "ωB97M-V single points on 4 structures in our DFT code, with a search for lower electronic states (84 atoms): 217 s on one H100.", "r²SCAN+rVV10 force constants by finite differences in our DFT code, 5 runs (80 to 84 atoms): 410 to 1,704 s each on 16 vCPUs (AMD EPYC, Intel Xeon).", "r²SCAN+rVV10 force constants by finite differences in our DFT code, 2 runs (4 atoms): 71 to 82 s each on 8 vCPUs (AMD EPYC, AMD EPYC 9755).", "single points of a molecule or a capped cluster in HSE06-D3(BJ), ωB97M-V, r²SCAN+rVV10, in a triple-zeta basis, in our DFT code, 7 runs (4 to 18 atoms): 4 to 41 s each on 8 vCPUs (AMD EPYC, AMD EPYC 9755, Intel Xeon).", "CCSD(T) of a molecule or a capped cluster in a triple-zeta basis, with MP2 in a quadruple-zeta one, in our DFT code, 2 runs (14 atoms): 49 to 112 s each on 16 vCPUs (AMD EPYC, Intel Xeon).", "CCSD(T) of a molecule or a capped cluster in a triple-zeta basis, with MP2 in a quadruple-zeta one, in our DFT code, 2 runs (4 atoms): 7 to 15 s each on 8 vCPUs (AMD EPYC, AMD EPYC 9755).", "CCSD(T) of a molecule or a capped cluster in a triple-zeta basis, with MP2 in a quadruple-zeta one, in our DFT code, 3 runs (18 atoms): 69 to 190 s each on 32 vCPUs (AMD EPYC, Intel Xeon)."]}